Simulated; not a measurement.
{"formula": "C8H24Cl4N2Pb", "space_group": "Cmc2_1", "property": "phonon spectrum", "method": {"name": "harmonic phonons by finite displacements in r²SCAN+rVV10", "program": "The DFT code for the forces and phonopy 4.13 for the interpolation, with our own scripts for the force constants and sums", "known_error": "In our tests of r²SCAN on insulators without moments, the highest optical frequency at Γ, without any longitudinal shift, was typically 1.3% from the measured one (91 crystals) and the entropy at 298 K 1.2% (62), with nine in ten within about 6 and 4%, but one soft polar mode was 30% too low."}, "notes": ["The force constants are from frozen waves at 6 distinct wavevectors, on a superlattice that is at least 15 Å across.", "The LO–TO splitting is from Born charges and ε∞ found by perturbation theory with r²SCAN.", "The sums over the modes are given whether or not the crystal survives to each temperature, and leave out anharmonicity and thermal expansion.", "An instability between the calculated wavevectors could be missed, as could a weak one to a uniform strain.", "The Debye temperature is that of a Debye spectrum with the same mean frequency, and can lie far from the usual one, which rests on the sound waves.", "The dispersion's lines are in the reciprocal axes of the conventional cell, and run from Γ up to the wave that doubles the primitive cell. A point with * is interpolated, which is least sure for the lowest branches, and can make a real mode imaginary. At ζ = 0 the longitudinal modes have their shift for that direction. Only the lowest and the highest modes are listed, and … stands for the rest.", "Wavevectors q are in the reciprocal axes of the conventional cell.", "The vibrations are calculated without spin–orbit coupling, which can shift them with such heavy atoms.", "The remaining notes are on the crystal's structure and ground state.", "Without spin–orbit coupling, the gap in r²SCAN+rVV10 of a halide of Tl or Pb is typically about 10% too narrow.", "With spin–orbit coupling a gap in r²SCAN+rVV10 is usually too narrow, so it needn't be nearer the real one than the gap without."], "caution": "Some of these results are doubtful; see the notes after them.", "values": {"has_imaginary_modes": null, "highest_frequency_cm-1": 3420, "optical_frequencies_at_gamma_cm-1": [25, 27, 33, 35, 36, 45, 45, 46, 50, 58, 60, 62, 62, 63, 65, 67, 72, 75, 79, 81, 85, 88, 93, 95, 96, 97, 99, 102, 102, 103, 105, 106, 107, 112, 113, 119, 122, 123, 125, 131, 132, 135, 138, 143, 145, 145, 149, 149, 150, 157, 157, 160, 171, 199, 220, 221, 224, 224, 227, 231, 233, 237, 239, 275, 288, 289, 289, 338, 341, 350, 353, 402, 404, 405, 408, 428, 430, 430, 431, 746, 748, 748, 749, 799, 799, 799, 801, 895, 896, 896, 896, 914, 914, 918, 919, 952, 953, 956, 956, 1020, 1022, 1024, 1026, 1033, 1033, 1034, 1034, 1053, 1053, 1054, 1054, 1087, 1087, 1090, 1090, 1188, 1189, 1192, 1192, 1211, 1213, 1214, 1216, 1292, 1292, 1294, 1295, 1302, 1302, 1304, 1305, 1336, 1336, 1338, 1338, 1352, 1352, 1355, 1355, 1380, 1380, 1380, 1381, 1385, 1387, 1390, 1398, 1411, 1412, 1412, 1416, 1459, 1466, 1475, 1475, 1477, 1477, 1482, 1484, 1487, 1488, 1489, 1494, 1496, 1496, 1496, 1497, 1508, 1508, 1510, 1510, 1526, 1528, 1528, 1537, 1612, 1614, 1624, 1625, 1641, 1641, 1650, 1652, 2994, 2994, 2995, 2995, 3004, 3005, 3005, 3006, 3012, 3012, 3013, 3013, 3027, 3028, 3028, 3028, 3050, 3051, 3051, 3052, 3052, 3052, 3053, 3053, 3079, 3081, 3081, 3084, 3089, 3089, 3092, 3092, 3106, 3106, 3110, 3110, 3115, 3116, 3118, 3119, 3142, 3144, 3163, 3167, 3406, 3409, 3416, 3420], "frequencies_at_zone_boundary_cm-1": {"q = (1, 0, 0)": [7, 13, 20, 21, 27, 35, 35, 40, 44, 45, 49, 56, 57, 57, 60, 60, 64, 66, 68, 70, 72, 79, 82, 86, 91, 91, 91, 96, 96, 97, 101, 102, 104, 105, 106, 109, 112, 118, 119, 120, 125, 125, 131, 136, 139, 142, 143, 145, 145, 147, 150, 150, 156, 157, 170, 173, 199, 219, 221, 226, 226, 229, 232, 233, 237, 239, 275, 288, 289, 289, 338, 341, 350, 353, 402, 403, 406, 408, 428, 430, 430, 432, 746, 748, 748, 749, 799, 799, 799, 801, 895, 896, 896, 897, 914, 914, 917, 918, 952, 954, 956, 956, 1022, 1022, 1024, 1024, 1033, 1033, 1034, 1035, 1052, 1052, 1054, 1054, 1087, 1088, 1089, 1090, 1190, 1190, 1190, 1191, 1210, 1213, 1215, 1215, 1291, 1292, 1295, 1296, 1302, 1303, 1303, 1305, 1335, 1336, 1338, 1339, 1352, 1352, 1354, 1355, 1380, 1380, 1380, 1381, 1385, 1387, 1390, 1398, 1411, 1412, 1413, 1416, 1459, 1466, 1475, 1475, 1477, 1477, 1482, 1484, 1487, 1488, 1489, 1494, 1496, 1496, 1496, 1497, 1508, 1508, 1510, 1510, 1526, 1528, 1528, 1537, 1612, 1614, 1624, 1625, 1641, 1642, 1650, 1652, 2994, 2994, 2995, 2995, 3004, 3005, 3005, 3006, 3012, 3012, 3013, 3015, 3027, 3028, 3028, 3028, 3050, 3050, 3051, 3052, 3052, 3052, 3053, 3053, 3079, 3081, 3081, 3084, 3089, 3090, 3092, 3092, 3106, 3106, 3110, 3110, 3115, 3115, 3118, 3119, 3142, 3144, 3162, 3167, 3406, 3412, 3416, 3420], "q = (1/2, 1/2, 0)": [20, 22, 28, 30, 35, 42, 43, 47, 50, 50, 53, 55, 58, 60, 61, 63, 66, 68, 72, 73, 74, 79, 82, 85, 89, 89, 92, 92, 94, 94, 97, 99, 100, 102, 105, 114, 121, 124, 125, 128, 128, 131, 131, 133, 139, 140, 144, 146, 148, 151, 159, 159, 161, 163, 167, 176, 205, 213, 218, 220, 224, 227, 228, 237, 241, 257, 281, 281, 290, 290, 338, 341, 351, 354, 404, 404, 406, 406, 428, 428, 430, 431, 747, 747, 748, 748, 799, 799, 800, 800, 895, 896, 896, 896, 914, 915, 917, 918, 953, 953, 955, 956, 1021, 1023, 1023, 1026, 1033, 1033, 1034, 1034, 1053, 1053, 1054, 1054, 1088, 1088, 1089, 1090, 1189, 1190, 1191, 1192, 1211, 1212, 1214, 1214, 1292, 1293, 1294, 1295, 1302, 1302, 1304, 1304, 1337, 1337, 1338, 1338, 1351, 1352, 1353, 1353, 1380, 1380, 1382, 1382, 1386, 1386, 1392, 1392, 1411, 1411, 1413, 1413, 1469, 1469, 1474, 1474, 1477, 1477, 1481, 1481, 1487, 1487, 1488, 1488, 1495, 1495, 1497, 1498, 1509, 1509, 1509, 1510, 1525, 1528, 1529, 1538, 1612, 1614, 1626, 1628, 1641, 1642, 1650, 1652, 2994, 2994, 2995, 2995, 3005, 3005, 3006, 3006, 3012, 3012, 3013, 3013, 3027, 3027, 3028, 3028, 3050, 3050, 3051, 3051, 3052, 3053, 3053, 3053, 3080, 3080, 3083, 3083, 3091, 3091, 3091, 3092, 3107, 3107, 3109, 3110, 3115, 3116, 3118, 3119, 3145, 3148, 3169, 3180, 3406, 3408, 3417, 3418], "q = (0, 0, 1/2)": [25, 25, 25, 25, 32, 32, 42, 42, 47, 47, 53, 53, 59, 59, 65, 65, 71, 71, 74, 74, 81, 81, 82, 82, 89, 89, 95, 95, 97, 97, 100, 100, 105, 105, 110, 110, 122, 122, 126, 126, 129, 129, 135, 135, 140, 140, 142, 142, 150, 150, 156, 156, 158, 158, 169, 169, 209, 209, 218, 218, 231, 231, 232, 232, 249, 249, 282, 282, 288, 288, 340, 340, 352, 352, 403, 403, 406, 406, 429, 429, 430, 430, 747, 747, 748, 748, 799, 799, 801, 801, 896, 896, 896, 896, 914, 914, 919, 919, 953, 953, 955, 955, 1021, 1021, 1026, 1026, 1033, 1033, 1034, 1034, 1053, 1053, 1054, 1054, 1087, 1087, 1090, 1090, 1188, 1188, 1192, 1192, 1213, 1213, 1213, 1213, 1292, 1292, 1294, 1294, 1303, 1303, 1304, 1304, 1336, 1336, 1338, 1338, 1352, 1352, 1352, 1352, 1380, 1380, 1380, 1380, 1387, 1387, 1393, 1393, 1411, 1411, 1412, 1412, 1467, 1467, 1469, 1469, 1478, 1478, 1479, 1479, 1492, 1492, 1492, 1492, 1497, 1497, 1498, 1498, 1509, 1509, 1509, 1509, 1527, 1527, 1533, 1533, 1613, 1613, 1626, 1626, 1645, 1645, 1647, 1647, 2994, 2994, 2994, 2994, 3005, 3005, 3006, 3006, 3012, 3012, 3013, 3013, 3027, 3027, 3028, 3028, 3050, 3050, 3051, 3051, 3052, 3052, 3053, 3053, 3081, 3081, 3082, 3082, 3089, 3089, 3092, 3092, 3108, 3108, 3109, 3109, 3120, 3120, 3125, 3125, 3154, 3154, 3159, 3159, 3407, 3407, 3417, 3417], "q = (1, 0, 1/2)": [25, 25, 27, 27, 35, 35, 41, 41, 49, 49, 52, 52, 64, 64, 65, 65, 71, 71, 75, 75, 76, 76, 82, 82, 89, 89, 93, 93, 97, 97, 100, 100, 106, 106, 113, 113, 121, 121, 125, 125, 130, 130, 136, 136, 138, 138, 143, 143, 149, 149, 156, 156, 158, 158, 169, 169, 209, 209, 219, 219, 231, 231, 233, 233, 247, 247, 282, 282, 288, 288, 339, 339, 352, 352, 403, 403, 407, 407, 428, 428, 431, 431, 747, 747, 748, 748, 799, 799, 801, 801, 895, 895, 896, 896, 915, 915, 918, 918, 953, 953, 956, 956, 1023, 1023, 1024, 1024, 1033, 1033, 1034, 1034, 1053, 1053, 1055, 1055, 1088, 1088, 1089, 1089, 1190, 1190, 1191, 1191, 1212, 1212, 1213, 1213, 1291, 1291, 1295, 1295, 1302, 1302, 1304, 1304, 1336, 1336, 1339, 1339, 1352, 1352, 1352, 1352, 1380, 1380, 1380, 1380, 1387, 1387, 1392, 1392, 1411, 1411, 1412, 1412, 1467, 1467, 1469, 1469, 1478, 1478, 1479, 1479, 1492, 1492, 1492, 1492, 1497, 1497, 1498, 1498, 1509, 1509, 1509, 1509, 1527, 1527, 1533, 1533, 1613, 1613, 1626, 1626, 1645, 1645, 1647, 1647, 2994, 2994, 2995, 2995, 3005, 3005, 3006, 3006, 3012, 3012, 3013, 3013, 3027, 3027, 3028, 3028, 3050, 3050, 3051, 3051, 3052, 3052, 3052, 3052, 3081, 3081, 3082, 3082, 3089, 3089, 3092, 3092, 3108, 3108, 3109, 3109, 3121, 3121, 3123, 3123, 3154, 3154, 3158, 3158, 3407, 3407, 3417, 3417], "q = (1/2, 1/2, 1/2)": [30, 30, 32, 32, 38, 38, 40, 40, 52, 52, 55, 55, 60, 60, 62, 62, 70, 70, 73, 73, 80, 80, 85, 85, 88, 88, 92, 92, 97, 97, 98, 98, 103, 103, 113, 113, 118, 118, 124, 124, 126, 126, 133, 133, 134, 134, 139, 139, 141, 141, 153, 153, 159, 159, 162, 162, 218, 218, 219, 219, 226, 226, 232, 232, 251, 251, 286, 286, 286, 286, 340, 340, 352, 352, 404, 404, 405, 405, 428, 428, 430, 430, 748, 748, 748, 748, 800, 800, 800, 800, 896, 896, 896, 896, 916, 916, 917, 917, 953, 953, 956, 956, 1022, 1022, 1025, 1025, 1033, 1033, 1034, 1034, 1053, 1053, 1054, 1054, 1088, 1088, 1089, 1089, 1189, 1189, 1191, 1191, 1211, 1211, 1212, 1212, 1293, 1293, 1294, 1294, 1303, 1303, 1304, 1304, 1338, 1338, 1338, 1338, 1351, 1351, 1351, 1351, 1381, 1381, 1381, 1381, 1388, 1388, 1389, 1389, 1411, 1411, 1412, 1412, 1472, 1472, 1472, 1472, 1480, 1480, 1480, 1480, 1487, 1487, 1487, 1487, 1497, 1497, 1497, 1497, 1509, 1509, 1510, 1510, 1527, 1527, 1533, 1533, 1613, 1613, 1628, 1628, 1645, 1645, 1647, 1647, 2994, 2994, 2994, 2994, 3005, 3005, 3005, 3005, 3012, 3012, 3012, 3012, 3028, 3028, 3028, 3028, 3051, 3051, 3051, 3051, 3052, 3052, 3053, 3053, 3081, 3081, 3081, 3081, 3091, 3091, 3091, 3091, 3108, 3108, 3108, 3108, 3120, 3120, 3122, 3122, 3158, 3158, 3163, 3163, 3407, 3407, 3417, 3417]}, "dispersion_cm-1": {"(ζ, 0, 0)": {"ζ = 0": [0, 0, 0, 25, 27, 33, 35, 36, 45, 45, 47, 50, 59, 60, 62, 62, 64, "…", 3167, 3406, 3412, 3416, 3420], "ζ = 1/2*": [5, 8, 15, 24, 25, 34, 36, 38, 44, 44, 49, 53, 56, 59, 62, "…", 3167, 3406, 3412, 3416, 3420], "ζ = 1": [7, 13, 20, 21, 27, 35, 35, 40, 44, 45, 49, 56, 57, 57, 60, 60, "…", 3167, 3406, 3412, 3416, 3420]}, "(0, ζ, 0)": {"ζ = 0": [0, 0, 0, 25, 27, 33, 35, 36, 45, 45, 46, 50, 58, 60, 62, 63, 63, "…", 3180, 3406, 3409, 3416, 3420], "ζ = 1/2*": [21, 22, 27, 30, 36, 42, 43, 46, 49, 51, 53, 55, 58, 59, 62, "…", 3180, 3406, 3408, 3417, 3418], "ζ = 1": [7, 13, 20, 21, 27, 35, 35, 40, 44, 45, 49, 56, 57, 57, 60, 60, "…", 3167, 3406, 3412, 3416, 3420]}, "(0, 0, ζ)": {"ζ = 0": [0, 0, 0, 25, 27, 33, 35, 36, 45, 45, 46, 50, 58, 60, 62, 62, 63, "…", 3167, 3406, 3409, 3416, 3420], "ζ = 1/4*": [12, 16, 27, 29, 31, 32, 34, 40, 43, 49, 51, 51, 59, 59, 61, "…", 3165, 3407, 3408, 3416, 3419], "ζ = 1/2": [25, 25, 25, 25, 31, 31, 42, 42, 47, 47, 53, 53, 59, 59, 65, 65, 71, 71, 74, 74, 81, 81, 82, 82, 89, 89, 95, 95, 97, 97, "…", 3125, 3125, 3154, 3154, 3159, 3159, 3407, 3407, 3417, 3417]}}, "density_of_states": {"bin_width_cm-1": 200, "percent_of_modes": [24, 8, 3, 3, 6, 9, 12, 12, 3, 0, 0, 0, 0, 0, 2, 17, 0, 2]}, "mean_frequency_cm-1": 1250, "mean_frequency_by_element_cm-1": {"N": 709, "H": 1691, "Pb": 66, "C": 773, "Cl": 122}, "debye_temperature_of_the_mean_frequency_K": 2397, "widest_gap_cm-1": 1342, "branch_groups": [{"branches": 66, "range_cm-1": [0, 258], "kinetic_energy_percent": {"Cl": 36, "C": 28, "H": 17}}, {"branches": 4, "range_cm-1": [275, 291], "kinetic_energy_percent": {"H": 90}}, {"branches": 2, "range_cm-1": [338, 341], "kinetic_energy_percent": {"H": 94}}, {"branches": 2, "range_cm-1": [350, 354], "kinetic_energy_percent": {"H": 96}}, {"branches": 4, "range_cm-1": [402, 408], "kinetic_energy_percent": {"C": 63, "H": 28}}, {"branches": 4, "range_cm-1": [428, 432], "kinetic_energy_percent": {"C": 41, "H": 31, "N": 28}}, {"branches": 4, "range_cm-1": [746, 749], "kinetic_energy_percent": {"H": 94}}, {"branches": 4, "range_cm-1": [799, 801], "kinetic_energy_percent": {"H": 89, "C": 11}}, {"branches": 4, "range_cm-1": [895, 897], "kinetic_energy_percent": {"H": 56, "C": 44}}, {"branches": 4, "range_cm-1": [913, 920], "kinetic_energy_percent": {"H": 85, "C": 14}}, {"branches": 4, "range_cm-1": [952, 956], "kinetic_energy_percent": {"C": 50, "H": 30, "N": 20}}, {"branches": 4, "range_cm-1": [1020, 1026], "kinetic_energy_percent": {"H": 91}}, {"branches": 4, "range_cm-1": [1033, 1035], "kinetic_energy_percent": {"C": 48, "H": 33, "N": 19}}, {"branches": 4, "range_cm-1": [1052, 1055], "kinetic_energy_percent": {"C": 58, "H": 40}}, {"branches": 4, "range_cm-1": [1087, 1090], "kinetic_energy_percent": {"C": 51, "H": 48}}, {"branches": 4, "range_cm-1": [1188, 1192], "kinetic_energy_percent": {"C": 48, "H": 46}}, {"branches": 4, "range_cm-1": [1210, 1216], "kinetic_energy_percent": {"H": 56, "C": 43}}, {"branches": 4, "range_cm-1": [1291, 1296], "kinetic_energy_percent": {"H": 74, "C": 22}}, {"branches": 4, "range_cm-1": [1302, 1305], "kinetic_energy_percent": {"H": 73, "C": 24}}, {"branches": 4, "range_cm-1": [1335, 1339], "kinetic_energy_percent": {"H": 94}}, {"branches": 4, "range_cm-1": [1351, 1355], "kinetic_energy_percent": {"H": 87}}, {"branches": 8, "range_cm-1": [1379, 1398], "kinetic_energy_percent": {"H": 73, "C": 27}}, {"branches": 4, "range_cm-1": [1411, 1416], "kinetic_energy_percent": {"H": 66, "C": 32}}, {"branches": 16, "range_cm-1": [1459, 1498], "kinetic_energy_percent": {"H": 95}}, {"branches": 4, "range_cm-1": [1508, 1510], "kinetic_energy_percent": {"H": 92}}, {"branches": 4, "range_cm-1": [1525, 1539], "kinetic_energy_percent": {"H": 86, "N": 13}}, {"branches": 2, "range_cm-1": [1612, 1614], "kinetic_energy_percent": {"H": 97}}, {"branches": 2, "range_cm-1": [1624, 1628], "kinetic_energy_percent": {"H": 97}}, {"branches": 4, "range_cm-1": [1641, 1652], "kinetic_energy_percent": {"H": 97}}, {"branches": 4, "range_cm-1": [2994, 2995], "kinetic_energy_percent": {"H": 95}}, {"branches": 8, "range_cm-1": [3004, 3015], "kinetic_energy_percent": {"H": 96}}, {"branches": 4, "range_cm-1": [3027, 3028], "kinetic_energy_percent": {"H": 91}}, {"branches": 8, "range_cm-1": [3050, 3053], "kinetic_energy_percent": {"H": 93}}, {"branches": 8, "range_cm-1": [3079, 3092], "kinetic_energy_percent": {"H": 91}}, {"branches": 12, "range_cm-1": [3106, 3181], "kinetic_energy_percent": {"H": 92}}, {"branches": 4, "range_cm-1": [3406, 3420], "kinetic_energy_percent": {"H": 93}}], "zero_point_energy_meV_per_atom": 232.4, "vibrational_free_energy_meV_per_atom": {"50 K": 232, "100 K": 230, "200 K": 221, "298 K": 209, "600 K": 153, "1000 K": 44}, "vibrational_entropy_J_per_K_mol_atoms": {"50 K": 2.4, "100 K": 5.6, "200 K": 10.3, "298 K": 13.7, "600 K": 21.9, "1000 K": 30.2}, "isochoric_heat_capacity_J_per_K_mol_atoms": {"50 K": 3.5, "100 K": 5.8, "200 K": 7.8, "298 K": 9.4, "600 K": 14.3, "1000 K": 18.4}, "isochoric_specific_heat_at_298_K_J_per_g_K": 0.738, "mean_on_site_force_constant_N_per_m": {"N": 970, "H": 232, "Pb": 74, "C": 818, "Cl": 38}, "rms_displacement_along_one_axis_at_298_K_Å": null, "rms_displacement_along_one_axis_at_0_K_Å": null, "rms_displacement_by_axis_at_298_K_Å": null}, "structure": {"cell": {"a": 27.25, "b": 7.938, "c": 7.722}, "sites": [["N", "8b", 0.0874, 0.1628, -0.0041], ["H", "8b", 0.0503, 0.1766, 0.0081], ["H", "8b", 0.0959, 0.1826, 0.8664], ["H", "8b", 0.0959, 0.0393, 0.0276], ["H", "8b", 0.1021, 0.259, 0.2428], ["H", "8b", 0.1011, 0.4108, 0.0745], ["H", "8b", 0.1789, 0.1349, 0.1116], ["H", "8b", 0.1786, 0.2958, 0.9549], ["H", "8b", 0.1867, 0.3482, 0.3462], ["H", "8b", 0.1844, 0.511, 0.1923], ["H", "8b", 0.228, 0.0553, 0.7779], ["H", "8b", 0.2378, 0.0958, 0.5557], ["H", "8b", 0.236, 0.2636, 0.7045], ["Pb", "4a", 0, 0.2629, 0.567], ["C", "8b", 0.1135, 0.2848, 0.1099], ["C", "8b", 0.1684, 0.2664, 0.0888], ["C", "8b", 0.1965, 0.3808, 0.2127], ["C", "8b", 0.2516, 0.3662, 0.1867], ["Cl", "4a", 0, 0.0475, 0.2637], ["Cl", "4a", 0, 0.4169, 0.8975], ["Cl", "8b", 0.1058, 0.2255, 0.5939]], "relaxed_in": "r²SCAN+rVV10", "starting_structure": "a measured one from the Crystallography Open Database"}, "ground_state": {"method": "r²SCAN+rVV10", "program": "dft", "energy_above_hull_meV_per_atom": 46, "magnetic_order": "none"}, "notes_on_the_results": {"notes": ["The mode of 7 cm⁻¹ at the zone-boundary point q = (1, 0, 0) is within the calculation's noise of zero, and so might be imaginary.", "The optical frequencies at Γ are without the shift of the longitudinal modes, which takes none above the highest.", "The zone's boundary is listed only where a wave doubles the cell. The softest mode there has 48% of its kinetic energy on Pb and 33% on Cl, and moves the atoms mostly along c. H moves furthest.", "A mode at Γ or on the zone's boundary is too soft, beside the calculation's noise, to be sure of its frequency or that it's real, so the displacements are unsettled and may be far off, and the sums at 50 to 200 K are less sure than the rest."]}, "run_times": {"this_property": ["r²SCAN+rVV10 single point, 535 runs: from 15 s (78 atoms, 32 k-points) to 2.3 min (156 atoms, 16 k-points) on 16 vCPUs, summing to 7.6 h.", "r²SCAN DFPT permittivity and Born charges with their ground state (78 atoms, 15 k-points, further k-points of its own for the field's response): 1.8 min on 16 vCPUs (Intel Xeon).", "phonopy, phonon spectrum and thermal properties from given force constants (78 atoms): 30 s on 4 vCPUs (AMD EPYC).", "phonopy, phonon density of states from given force constants (78 atoms): 10 s on 4 vCPUs (AMD EPYC).", "phonopy, phonon dispersion from given force constants (78 atoms): 5 s on 4 vCPUs (AMD EPYC).", "Together these used 123 vCPU-hours."]}}